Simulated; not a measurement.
{"step": "W(CH3C(CH2)(CH3)N)* → W* + CH3C(CH2)(CH3)N*", "face": "tetragonal WSi₂(112)", "about": "Part of a network of reactions for the thermal atomic layer deposition of WSi2 on itself. The slab was cut from the crystal at rev-vdW-DF2's lattice (a = 3.226, c = 7.858 Å), and is 8.4 Å thick, with its lowest 57% of atoms held and Si outermost. In rev-vdW-DF2 it had the lowest surface energy of 19 endings of 9 low-index faces that aren't polar, each in its smallest cell, at chemical potentials midway between those of the film's equilibria with its two neighbouring solids. In rev-vdW-DF2's tests of this slab with Cl, CO and an adatom, a finer k-mesh than the energies' moved an energy of adsorption by up to 0.005 eV (0.3%), a wider cell (where the site was the same) by 0.04 eV (2.4%), and more held layers by 0.09 eV (5.5%), where the percentages are of those energies' mean size. Its outer atoms shift off their symmetric places, in patterns that lie within 0.02 eV a cell of one another. The film is taken to be this form of the crystal, though it may grow in another, or be amorphous.", "method": "Plane-wave PAW DFT in our DFT code. rev-vdW-DF2 made the structures and vibrations, from starts that learned potentials proposed, and r²SCAN+rVV10, optB88-vdW and RPBE are single points on those structures. optB88-vdW is close kin to rev-vdW-DF2, so their agreement shows little, and RPBE has no dispersion, so it binds large fragments too weakly. A star marks what is adsorbed. Each fragment is alone in its cell on a clean face, where a film that grows is crowded and rough. Energies are electronic, with no zero-point energy unless they say so. The slab is W24Si60, with its lowest 48 atoms held, in a cell of 1.24 nm² by 25 Å, with a dipole correction. Its k-mesh is 2×2 shifted for structures and 3×3 for energies, which are extrapolated from a Gaussian smearing of 0.2 eV. Each energy had a search for lower electronic states. rev-vdW-DF2's also tested for a magnet, and the other methods have spin only where it found one. Wavenumbers are with the slab held still, so by the reduced mass the stretch of a bond to one of its atoms is too low, by up to about half where that atom is much the lighter. Reactants and products are each at their lowest found, and apart, from runs that aren't among those timed here. Atoms count as bonded within 1.22 times the sum of their covalent radii plus 0.1 Å, and hollows of different stacking aren't told apart.", "search": "The learned potential PET-MAD began 18 scans and 40 guesses with the bonds half made, and refined the lowest, which it also tried at 24 other places. Another learned potential climbed from 32 copies of the lowest tops. DFT tried 1 of the lowest paths, and a lower one may exist. Moves between sites and conformers are taken to be faster than the step. One calculator jumped between all these structures, which is the likely cause of any warning on its trajectory's energy.", "known_errors": ["Against 15 barriers of small molecules on Ru, Rh, Ir and NiAl, derived from measurements (three are those of functionals that match molecular beams, one of them RPBE), the mean absolute error was 0.41 eV (46% of the mean size) in rev-vdW-DF2, 0.50 (55%) in r²SCAN+rVV10, 0.35 (39%) in optB88-vdW and 0.16 (18%) in RPBE. On average rev-vdW-DF2 put the 7 from the gas 0.56 eV (77%) too low, the 5 splittings on the surface 0.29 eV (31%) too low and the 3 recombinations 0.28 eV (22%) too high. In rev-vdW-DF2, 29 differences between them of over 0.2 eV (0.87 on average) were 58% off, and 86% had the right sign. So rev-vdW-DF2 missed our pass mark (0.2 eV and 25%, with differences under 50% off and 85% right in sign). RPBE met it. Trends between faces are barely tested. No measured case had a halogen, a precursor or a large ligand, or was on Mo or a silicide.", "In all 26 whole reactions that were checked against tabulated enthalpies (of metal halides, carbonyls and RuO₄), all four methods put the way from the gaseous precursor to the film too far uphill, by a mean 1.6 to 1.9 eV a molecule (47% to 57% of the mean size). Their spread doesn't show this error, and how it's shared among the steps is unknown.", "A random 162 steps were searched again on PET-MAD alone, about three times as hard and from another seed. In rev-vdW-DF2 its top was over 0.1 eV lower (about 14% of a typical barrier) in 24, and that much higher in 11. Only 10 of the lower ones were converged saddles that lead to the products, and those were at most 0.5 eV lower.", "As a test of the program alone, VASP made r²SCAN+rVV10 single points on the same structures for 1099 steps of smaller fragments without spin. Its barriers differed from our DFT code's by a mean 0.004 eV (0.6% of their mean size), and by at most 0.03."], "outcome": "The top is a saddle that was converged on DFT's forces, with a negative curvature along its mode. DFT relaxations from its two sides gave the structures before and after it. Those could stop at 0.05 eV/Å, so either may be a shelf and no true minimum.", "top_above_the_reactants_eV": {"rev-vdW-DF2": 1.56, "r²SCAN+rVV10": 1.59, "optB88-vdW": 1.57, "RPBE": 2.07, "range": "0.51 eV, 30% of their mean size (0.03 eV without RPBE)"}, "reaction_energy_eV": {"rev-vdW-DF2": 0.52, "r²SCAN+rVV10": 0.48, "optB88-vdW": 0.51, "RPBE": 0.93, "range": "0.45 eV, 74% of their mean size (0.04 eV without RPBE)", "signs": "agree"}, "rates": {"about": "By transition-state theory, at kT/h over the highest in free energy of the top and the two sides, with no tunnelling, diffusion or count of equivalent paths. Where two fragments meet, a constant is per site, and is to be multiplied by both coverages. The adsorbate's atoms vibrate harmonically on a rigid slab, with imaginary modes and those under 50 cm⁻¹ raised to that, which understates the entropy of what is loosely bound.", "°C": [200, 300, 400], "forward": {"rev-vdW-DF2_zero_point_change_to_the_top_eV": -0.03, "rev-vdW-DF2_prefactor_over_the_top_at_300_°C_per_s": "1.1e+12", "log10_rate_constant_per_s": {"rev-vdW-DF2": [-4.3, -1.5, 0.5], "r²SCAN+rVV10": [-4.6, -1.7, 0.4], "optB88-vdW": [-4.4, -1.5, 0.5], "RPBE": [-9.7, -5.9, -3.3], "range": [5.4, 4.4, 3.8], "range_without_RPBE": [0.3, 0.2, 0.1]}}, "backward": {"rev-vdW-DF2_zero_point_change_to_the_top_eV": -0.03, "rev-vdW-DF2_prefactor_over_the_top_at_300_°C_per_s": "3.8e+12", "log10_rate_constant_per_s": {"rev-vdW-DF2": [1.7, 3.7, 5.0], "r²SCAN+rVV10": [1.1, 3.1, 4.6], "optB88-vdW": [1.7, 3.6, 4.9], "RPBE": [0.7, 2.8, 4.3], "range": [1.0, 0.9, 0.7], "range_without_RPBE": [0.6, 0.6, 0.4]}}}, "in_rev-vdW-DF2": {"apart": {"W(CH3C(CH2)(CH3)N)*": "W to 5 Si and 2 W; C to 1 Si", "W*": "W to 5 Si and 2 W", "CH3C(CH2)(CH3)N*": "C to 1 Si; N to 2 Si and 1 W"}, "along_the_path": {"before": {"eV_against_the_top_on_the_structures_mesh": -0.03, "parting_W1–N14_Å": 2.38, "bonded": "W to 5 Si and 2 W; C to 1 Si; N to 2 Si and 1 W"}, "top": {"eV_against_the_top_on_the_structures_mesh": 0.0, "parting_W1–N14_Å": 2.8, "bonded": "W to 5 Si and 2 W; C to 1 Si; N to 2 Si and 1 W"}, "after": {"eV_against_the_top_on_the_structures_mesh": -0.08, "parting_W1–N14_Å": 3.19, "bonded": "W to 4 Si and 2 W; C to 1 Si; N to 2 Si and 1 W"}}, "at_the_top": {"bonds_to_the_slab_Å": {"W1–Si(s)": [2.4, 2.44, 2.47, 2.52, 2.94], "W1–W(s)": [2.78, 3.23], "C2–Si(s)": [1.93], "N14–Si(s)": [1.8, 1.91], "N14–W(s)": [2.29]}, "own_bonds_Å": {"C2–C5": 1.55, "C5–C6": 1.52, "C5–C10": 1.52, "C5–N14": 1.55}, "bader_charge_e": -2.01, "bader_charges_e": {"W1": -0.02, "C2": -0.61, "C5": 0.29, "C6": 0.02, "C10": 0.01, "N14": -1.71}, "work_function_eV": {"clean": 4.63, "with_it": 3.75}, "d_band_centre_of_the_bonded_atoms_when_clean_eV": -0.31, "largest_move_of_a_slab_atom_Å": 0.5, "wavenumbers_cm-1": "75 84 113 135 147 166 198 240 284 347 377 387 479 490 546 649 700 803 818 883 916 965 1004 1043 1105 1179 1219 1315 1351 1382 1401 1421 1435 1452 2679 2931 2965 2971 2998 3016 3019 3034", "structure_Å": "W1 0.00 0.00 0.51; C2 -3.19 0.98 2.14; H3 -4.24 1.24 2.35; H4 -2.55 1.48 2.88; C5 -2.94 -0.54 2.04; C6 -4.08 -1.40 2.57; H7 -5.05 -1.07 2.16; H8 -4.13 -1.30 3.66; H9 -3.94 -2.46 2.31; C10 -1.67 -0.94 2.77; H11 -0.80 -0.26 2.52; H12 -1.37 -1.98 2.57; H13 -1.79 -0.80 3.85; N14 -2.72 -0.68 0.51; Si(s) -0.32 0.16 -1.87; W(s) -1.08 2.55 -1.16; W(s) 2.13 -0.64 -1.16; Si(s) -1.61 -1.64 -0.53; Si(s) 1.38 1.80 -0.41; Si(s) -2.67 1.21 0.30; Si(s) 0.70 -2.35 0.21; W(s) -4.28 -0.65 -1.16"}}, "doubts": ["Some of these results are doubtful; see the notes after them."], "notes_on_the_results": {"doubts": ["On a rigid slab the saddle has no imaginary mode, so its lowest one is left out of the rates."]}, "run_times": ["a search for a fragment's poses with the learned potential PET-MAD (98 atoms): 947 s on 16 vCPUs (Intel Xeon).", "a search for a step's saddles with the learned potential PET-MAD (98 atoms): 1,285 s on 16 vCPUs (Intel Xeon).", "rev-vdW-DF2 search for a saddle and its ends in our DFT code, with the learned potential PET-MAD choosing the steps (98 atoms): 563 s on 16 vCPUs (AMD EPYC).", "rev-vdW-DF2 relaxation of a slab in our DFT code (84 atoms): 26 s on 16 vCPUs (AMD EPYC).", "rev-vdW-DF2 single point on a slab in our DFT code, with a search for lower electronic states, 3 runs (84 to 98 atoms): 16 to 270 s each on 16 vCPUs (AMD EPYC).", "r²SCAN+rVV10 single point on a slab in our DFT code, with a search for lower electronic states, 2 runs (84 to 98 atoms): 82 to 260 s each on 16 vCPUs (AMD EPYC, Intel Xeon).", "optB88-vdW single point on a slab in our DFT code, with a search for lower electronic states, 2 runs (84 to 98 atoms): 29 to 41 s each on 16 vCPUs (AMD EPYC).", "RPBE single point on a slab in our DFT code, with a search for lower electronic states, 2 runs (84 to 98 atoms): 19 to 39 s each on 16 vCPUs (AMD EPYC).", "searches for saddles and their ends with a learned potential, and not DFT (98 atoms): 24 s on one shared H100.", "rev-vdW-DF2 force constants of an adsorbate by finite differences in our DFT code, 3 runs (98 atoms): 329 to 841 s each on 16 vCPUs (AMD EPYC, Intel Xeon)."]}